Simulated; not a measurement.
{"formula": "MoSeS", "space_group": "P-3m1", "property": "point defect", "of": {"defect": "N on Se's site"}, "method": {"name": "r²SCAN+rVV10 supercell at one k-point, searched from several starting structures in PBEsol, corrected for its size, and set against HSE06's band edges", "program": "VASP 6.6.1, with our DFT code for the band edges and the permittivity, and pydefect 0.10.1 for the correction", "known_error": "Twenty-four acceptors' levels were 0.26 eV from measured ones on average, and mostly too deep; formation energies were 0.5 eV off for Schottky and Frenkel pairs, nearly all in halides, and a like calculation of neutral oxygen vacancies was 0.8 eV off."}, "notes": ["Charges from +1 to −1 were calculated, in a supercell of 54 atoms whose images lie 9.7 Å apart. There, at one mean-value k-point, away from Γ, VASP relaxed eight defect structures with PBEsol, and then, with r²SCAN+rVV10, the best at each charge that the defect held. A relaxation stops, often at its first step in the second functional, once it is predicted to gain under 4 meV more in the first or 8 meV in the second, and that gain is counted. One that runs out of steps may have up to 50 meV left. The size correction (after Kumagai and Oba) uses a static permittivity of 6.1 to 15.8 by axis.", "N₂ is taken as no richer than at 1000 K and 1 bar, and all else is at 0 K."], "caution": "Some of these results are doubtful; see the notes after them.", "structure": {"cell": {"a": 3.241, "c": 12.871}, "sites": [["Mo", "2c", 0, 0, 0.2375], ["Se", "2d", "1/3", "2/3", 0.3688], ["S", "2d", "1/3", "2/3", 0.1193]], "relaxed_in": "r²SCAN+rVV10", "starting_structure": "a calculated one from the Materials Project"}, "values": {"host_band_gap_eV": 1.29, "stable_charges": [0, -1], "transition_levels": [{"charges": "0/-1", "above_valence_band_eV": 0.17, "below_conduction_band_eV": 1.12, "kind": "probably a shallow acceptor"}], "formation_energy_with_fermi_level_at_valence_band_top_eV": {"0": 1.39, "-1": 1.56}, "formation_energy_with_fermi_level_in_mid_gap_eV": 0.91, "growth_for_these_energies": {"favours_the_defect": "most", "chemical_potentials_from_elements_at_0_K_eV": {"N": -1.03, "Se": -1.02}, "in_equilibrium_with": ["the phases into which the crystal would decompose, in its place", "N₂ gas at 1000 K and 1 bar", "solid MoS₂ from the Materials Project", "solid Mo₃Se₄S₂ from our own calculations", "solid Mo₅N₆ (structure by analogy)"]}, "unpaired_electrons": {"0": 1, "-1": 0}}, "ground_state": {"method": "r²SCAN+rVV10", "program": "our DFT code", "energy_above_hull_meV_per_atom": 16, "magnetic_order": "none"}, "notes_on_the_results": {"notes": ["Aligned by the mean electrostatic potential, HSE06's valence-band top lies 0.25 eV below r²SCAN+rVV10's, and its conduction-band bottom 0.19 eV above r²SCAN+rVV10's, whose gap is 0.86 eV with the supercell's settings. Unless it is said below, a deep level stays put while those edges move, so its depth changes by that edge's shift.", "At a charge of 0 the hole has a wide orbital made of the band's own states, so that hole's energy is counted from the valence-band top, and moves with it from r²SCAN to HSE06.", "At a charge of −1, it has 3 Mo at 2.01 Å, where Se had 3 Mo at 2.52 Å, and lies 0.7 Å off the site. At a charge of 0, with one unpaired electron and 53% of the atoms' spin on three Mo and one N, it has 3 Mo at 2.00 Å, where Se had 3 Mo at 2.52 Å, and lies 0.7 Å off the site.", "These energies put the crystal 16 meV per atom above its competing phases of other formulas, which is within the functional's error, so it is taken as level with them, which narrows the chemical potentials' range or fixes them.", "The following capture's numbers are only for information, and aren't settled, since a carrier has a wide orbital, which so small a cell confines. At a charge of 0 the defect can capture an electron from the conduction-band bottom, which frees 1.13 eV. The atoms then move, by 1.2 amu^½ Å in mass-weighted distance, and give 0.04 eV to phonons, so the emission peaks at 1.09 eV. They relax too little within the cell for the phonons' energy to be told from noise, but by a classical estimate the band is 0.10 eV wide at half its height at 300 K. As it came, that energy is 49 meV, for a Huang–Rhys factor of 0.7, which is only for information. The two states' parabolas cross 8.3 eV up, which is the classical barrier to capture without light. Any error in HSE06's gap passes into these energies.", "These further numbers aren't settled. At a charge of 0 the search for a trapped hole found one that is bound by 0.33 eV, but only 13% of it lies on its leading atom. The distortion that traps the hole costs 0.06 eV, so that its light would peak at 0.91 eV.", "The level (0/−1) is probably shallow, since nearly all of its depth is the correction for the cell's size. Only the nearest neighbours are listed, so longer bonds may be left out.", "The remaining notes are on the crystal's structure and ground state.", "At its size, the gap in r²SCAN+rVV10 is typically 20 to 40% too narrow, by our tests, and can be under half the real one."]}, "run_times": {"this_property": ["Our DFT code, r²SCAN single point, 2 runs (6 atoms): 4 s (98 k-points) and 16 s (432 k-points) on 4 vCPUs.", "Our DFT code, r²SCAN single point with band energies, 4 runs (6 atoms, 225 k-points): from 3 s (bands at 21 k-points) to 8 s (bands at 31 k-points) on 4 vCPUs, summing to 25 s.", "Our DFT code, HSE06 single point with band energies (6 atoms, 225 k-points, bands at 3 k-points): 1.7 min on 16 vCPUs (Intel Xeon).", "Our DFT code, HSE06 single point (6 atoms, 225 k-points): 18 s on 16 vCPUs (AMD EPYC).", "Our DFT code, r²SCAN DFPT Γ-point phonons, permittivity and Born charges with their ground state (6 atoms, 225 k-points, further k-points of its own for the field's response): 49 s on 4 vCPUs (Intel Xeon 6975P-C).", "pydefect, finite-size charge corrections, 13 runs: 2 to 5 s each on 4 vCPUs, summing to 42 s.", "Its runs, timed or not, include those on the perfect crystal, and any on an element, but not those behind its hull of competing phases."]}}